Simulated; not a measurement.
{"formula": "Ni6AlSi", "space_group": "P4/mmm", "property": "orbital make-up of the electronic states", "method": {"name": "r²SCAN, with Löwdin's projections of the states", "program": "our DFT code", "known_error": "In our tests on 61 crystals, our DFT code and VASP agreed within 0.05 eV on a centre and 1 point on a share nine times in ten, but another choice of orbitals often changes a share by 10 to 60% of itself, and typically moves a centre by 0.1 eV, or by 0.3 for an early metal's d and 0.7 for a metal's p."}, "notes": ["Our DFT code projects the states on free atoms' orbitals, made orthogonal by Löwdin's method, and our own script averages over energy, so counts and shares are approximate.", "A shell's centre is the mean energy of the middle 80% of its filled states, over all its element's atoms, and its marks are the means around their 10% and 90% points. Its count includes its share of the bonds, so a formally empty shell has one too.", "Energies are from the Fermi level, and states are counted down to −12 eV, or −17 for Al 3p and Si 3p. A shell may have gaps between its marks, so its centre is a mean and needn't be a level. Weight in a distant band can pull a mark far out, and the centre too.", "Densities of states are of both spins, and are converged to about 5%, except beside narrow peaks and in dips. Those at the Fermi level are averaged over about 0.1 eV, so beside a steep edge they take in its tail.", "The rest of the states lies in shells that aren't named, such as most elements' outer s, or in no orbital, as between the atoms. Most metals' empty p shells aren't projected on, so their neighbours' counts and shares take in part of that weight."], "caution": "The crystal's structure or ground state is in some doubt; see the notes after the results.", "values": {"filled_shells": {"Ni 3d": {"electrons_per_atom": 8.9, "centre_eV": -1.99, "lower_mark_eV": -4.0, "upper_mark_eV": -0.5}, "Al 3p": {"electrons_per_atom": 2.5, "centre_eV": -4.15, "lower_mark_eV": -7.1, "upper_mark_eV": -1.6}, "Si 3p": {"electrons_per_atom": 3.1, "centre_eV": -4.97, "lower_mark_eV": -7.2, "upper_mark_eV": -2.0}}, "states_at_the_fermi_level_per_eV_per_atom": 0.63, "mean_states_per_eV_per_atom_in_ranges_from_the_fermi_level": {"−1.5 to 0 eV": 1.83, "−0.3 to 0 eV": 1.6, "0 to 0.3 eV": 0.47, "0 to 1.5 eV": 0.42}, "shares_at_the_fermi_level_percent": {"Ni 3d": 84, "Si 3p": 4, "Al 3p": 4, "the rest": 8}, "states_at_the_fermi_level_per_eV_per_atom_of_its_element": {"Ni 3d": 0.71, "Al 3p": 0.19, "Si 3p": 0.21}}, "structure": {"cell": {"a": 3.612, "c": 6.577}, "sites": [["Ni", "1a", 0, 0, 0], ["Ni", "1d", 0.5, 0.5, 0.5], ["Ni", "4i", 0, 0.5, 0.2408], ["Al", "1b", 0, 0, 0.5], ["Si", "1c", 0.5, 0.5, 0]], "relaxed_in": "r²SCAN", "starting_structure": "a calculated one from the Open Quantum Materials Database"}, "ground_state": {"method": "r²SCAN", "program": "our DFT code", "energy_above_hull_meV_per_atom": 42, "magnetic_order": "none"}, "notes_on_the_results": {"notes": ["Within 1.5 eV of the Fermi level the density of states, per eV and atom and averaged over about 0.1 eV, is highest (2.86) at −1.05 eV. It stays above half of that from −2.63 to −0.73 eV, which reaches beyond those 1.5 eV. Within 1.5 eV of the Fermi level it is lowest (0.32) at the upper end of that range.", "The remaining notes are on the crystal's structure and ground state.", "The crystal's relaxation moved far from the starting structure.", "Another structure of this formula, one from the Materials Project in space group P4/mmm too but with its atoms arranged differently, lies 42 meV per atom below the crystal."]}, "run_times": {"this_property": ["Our DFT code, r²SCAN single point with density of states (8 atoms, 600 k-points, 3,240-point k-mesh for the density of states): 43 s on 4 vCPUs (AMD EPYC)."]}}